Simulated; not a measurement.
{"formula": "Pb4V2O4(Se2O5)(SeO3)4", "space_group": "Fdd2", "property": "relaxed structure and ground state", "method": {"name": "vdW-DF-cx", "program": "VASP 6.6.1", "in_general": "The crystal is relaxed with density functional theory in VASP, a plane-wave PAW code, using vdW-DF-cx, a nonlocal van der Waals functional, with spin. DFT starts from a learned potential's guess (PET-MAD or PET-OMat) where that lies near the starting structure, and from the starting structure too where the guess goes far. A few collinear magnetic orders are tried wherever a moment survives, and the relaxation keeps the starting symmetry unless such an order lowers it. All this is at 0 K, for perfectly ordered crystals, without zero-point energy, spin–orbit coupling or a Hubbard U. VASP gives the energies, forces and stresses, and our own optimiser moves the atoms and the cell, with the stress corrected for the finite cutoff.", "caveats": ["Spin–orbit coupling, which is left out, may narrow this gap. In our tests on 186 insulators with lead, pooled over methods from PBE and r²SCAN to hybrids and G₀W₀, it took 0.3 eV off the gap in the median, and up to 1.4."]}, "values": {"volume_Å3_per_atom": 14.83, "density_g_per_cm3": 5.91, "formation_energy_eV_per_atom": -1.308, "band_gap_eV": 2.26, "least_direct_gap_eV": 2.28, "magnetic_order": "none"}, "structure": {"cell": {"a": 12.269, "b": 24.658, "c": 12.941}, "sites": [["Pb", "16b", 0.1067, 0.213, 0], ["Pb", "16b", 0.12, 0.1318, 0.7243], ["V", "16b", 0.109, 0.1327, 0.2578], ["Se", "16b", 0.0989, 0.0578, 0.9651], ["Se", "16b", 0.1078, 0.4522, 0.7265], ["Se", "16b", 0.1188, 0.0319, 0.5049], ["O", "8a", 0, 0, 0.4399], ["O", "16b", 0.0171, 0.4282, 0.5398], ["O", "16b", 0.0268, 0.4057, 0.7945], ["O", "16b", 0.0454, 0.212, 0.5675], ["O", "16b", 0.048, 0.0557, 0.8411], ["O", "16b", 0.0558, 0.0583, 0.6115], ["O", "16b", 0.06, 0.1697, 0.1627], ["O", "16b", 0.0644, 0.2275, 0.8036], ["O", "16b", 0.0686, 0.1566, 0.3987], ["O", "16b", 0.0731, 0.3305, 0.4601], ["O", "16b", 0.0841, 0.3692, 0.2092]], "relaxed_in": "vdW-DF-cx", "starting_structure": "a measured one from the Crystallography Open Database", "before_relaxation": {"space_group": "Fdd2", "cell": {"a": 12.215, "b": 25.029, "c": 13.015}, "sites": [["Pb", "16b", 0.1076, 0.2117, 0], ["Pb", "16b", 0.1216, 0.1295, 0.722], ["V", "16b", 0.1074, 0.1321, 0.2568], ["Se", "16b", 0.0979, 0.0598, 0.9608], ["Se", "16b", 0.1096, 0.4501, 0.7256], ["Se", "16b", 0.118, 0.0287, 0.5089], ["O", "8a", 0, 0, 0.4459], ["O", "16b", 0.0154, 0.427, 0.5333], ["O", "16b", 0.0303, 0.4059, 0.7921], ["O", "16b", 0.0435, 0.2107, 0.5601], ["O", "16b", 0.0477, 0.0562, 0.8403], ["O", "16b", 0.0582, 0.0557, 0.6135], ["O", "16b", 0.0593, 0.1678, 0.1602], ["O", "16b", 0.0693, 0.2258, 0.8046], ["O", "16b", 0.0697, 0.1571, 0.3961], ["O", "16b", 0.0772, 0.3317, 0.4604], ["O", "16b", 0.0874, 0.3697, 0.2046]]}}, "measured": ["Measured at an unlisted temperature: a = 12.215 Å, b = 25.029 Å and c = 13.015 Å (Yeon et al., Inorganic Chemistry, 2011; COD 4327891). The relaxed volume is 1.6% smaller. In the measured cell, the relaxed fractional coordinates put every atom within 0.11 Å of its measured place. One Se atom's 3 nearest O in the measured crystal lie at a mean of 1.69 Å, and in the relaxed one the same atoms lie at a mean of 1.73 Å. Either the calculation or the measurement may be at fault, since published coordinates are often much less sure than the cell."], "notes_on_the_results": {"notes": ["Relaxed Pb₄V₂O₄(Se₂O₅)(SeO₃)₄: space group Fdd2, 66 atoms in the primitive cell, 14.83 Å³ per atom, 5.91 g/cm³", "Neighbours: Pb1 has 7 O at 2.43 to 2.83 Å [2 more O at 3.07 to 3.15 Å]. Pb2 has 7 O at 2.46 to 2.98 Å [1 more O at 3.11 Å]. V has 5 O (2 at 1.65 and 3 at 1.93 to 1.98 Å, the nearest two 110° apart). Se1, Se2 and Se3 have 3 O at 1.69 to 1.86 Å [SeO₃ trigonal pyramid]. O1 has 2 Se at 1.86 Å (126° apart). O2 has 1 Se at 1.76 Å and 1 V at 1.93 Å (Se–O–V 129°). O3 and O9 have 1 Se at 1.75 to 1.76 Å, 1 V at 1.97 to 1.98 Å (Se–O–V 126 to 132°) and 1 Pb at 2.71 to 2.79 Å. O4 and O8 have 1 Se at 1.69 Å and 2 Pb at 2.62 to 2.98 Å. O5 has 1 Se at 1.72 Å and 3 Pb (1 at 2.57, 1 at 2.67 and 1 at 2.83 Å). O6 has 1 Se at 1.71 Å and 1 Pb at 2.46 Å (Se–O–Pb 128°). O7 and O10 have 1 V at 1.65 Å and 1 Pb at 2.43 to 2.51 Å (V–O–Pb 134 to 144°). O11 has 1 Se at 1.73 Å and 2 Pb at 2.48 and 2.51 Å. The shortest Pb–V distance is 3.85 Å and Pb–Pb 3.96 Å.", "DFT ends in this structure both from the starting structure and from a learned potential's guess.", "Formation energy: −1.308 eV per atom, from fcc Pb (space group Fm-3m), bcc V (space group Im-3m), trigonal Se (space group P3_121) and O₂ molecules.", "Magnetism: no moments survive from a start with parallel spins.", "Band gap (vdW-DF-cx): 2.26 eV, indirect, from Γ to a point near k = (0.56, 0, 0). At their nearest, the two edges' k-points lie 0.29 Å⁻¹ apart. The least direct gap is 2.28 eV, at a point near k = (0.27, 0, 0). Spin–orbit coupling, which is left out, may narrow this gap. In our tests on 186 insulators with lead, pooled over methods from PBE and r²SCAN to hybrids and G₀W₀, it took 0.3 eV off the gap in the median, and up to 1.4. Here k is in the reciprocal axes of the conventional cell."]}, "run_times": {"this_calculation": ["The learned potential PET-OMat, first guess at the structure, which DFT may not use (66 atoms): 19 s on 4 vCPUs (Intel Xeon).", "VASP, vdW-DF-cx single point, 3 runs (66 atoms): from 12 min (9 k-points, spin-polarised, light settings) to 23 min (32 k-points) on 32 vCPUs, summing to 50 min.", "The learned potential PET-OMat, finite-difference Hessian to precondition DFT's relaxation, 2 runs (66 atoms): 17 to 19 s each on 4 vCPUs (Intel Xeon).", "VASP, vdW-DF-cx relaxation, 2 runs (66 atoms, 9 k-points): 42 min (7 steps) and 62 min (10 steps) on 32 vCPUs (Intel Xeon).", "VASP, vdW-DF-cx single point with band energies (66 atoms, 9 k-points, bands at 53 k-points): 70 min on 32 vCPUs (AMD EPYC).", "Together these used 119 vCPU-hours."]}}